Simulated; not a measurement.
{"formula": "BaI2", "space_group": "Pnma", "property": "relaxed structure and ground state", "method": {"name": "AM05", "program": "VASP 6.6.1", "in_general": "The crystal is relaxed with density functional theory in VASP, a plane-wave PAW code, using AM05, a GGA functional, with spin. DFT starts from a learned potential's guess (PET-MAD or PET-OMat) where that lies near the starting structure, and from the starting structure too where the guess goes far. A few collinear magnetic orders are tried wherever a moment survives, and the relaxation keeps the starting symmetry unless such an order lowers it. All this is at 0 K, for perfectly ordered crystals, without zero-point energy, spin–orbit coupling, a Hubbard U or long-range dispersion forces. VASP gives the energies, forces and stresses, and our own optimiser moves the atoms and the cell, with the stress corrected for the finite cutoff.", "caveats": ["Spin–orbit coupling, which is left out, may narrow this gap. In our tests on 207 iodides, pooled over methods from PBE and r²SCAN to hybrids and G₀W₀, it took 0.2 eV off the gap in the median, and up to 0.5."]}, "values": {"volume_Å3_per_atom": 42.12, "density_g_per_cm3": 5.14, "formation_energy_eV_per_atom": -1.781, "band_gap_eV": 3.43, "least_direct_gap_eV": 3.44, "magnetic_order": "none"}, "structure": {"cell": {"a": 8.856, "b": 5.341, "c": 10.687}, "sites": [["Ba", "4c", 0.2448, 0.25, 0.1123], ["I", "4c", 0.0204, 0.25, 0.8361], ["I", "4c", 0.1418, 0.25, 0.4256]], "relaxed_in": "AM05", "starting_structure": "a measured one from the Crystallography Open Database", "before_relaxation": {"space_group": "Pnma", "cell": {"a": 8.922, "b": 5.304, "c": 10.695}, "sites": [["Ba", "4c", 0.2366, 0.25, 0.1215], ["I", "4c", 0.029, 0.25, 0.8387], ["I", "4c", 0.1393, 0.25, 0.4265]]}}, "measured": ["Measured at an unlisted temperature: a = 8.922 Å, b = 5.304 Å and c = 10.695 Å (Brackett et al., Journal of Physical Chemistry 67, 2132, 1963; COD 1527184). The relaxed volume is 0.1% smaller. In the measured cell, the relaxed fractional coordinates put every atom within 0.13 Å of its measured place."], "notes_on_the_results": {"notes": ["Relaxed BaI₂: space group Pnma, 12 atoms in the primitive cell, 42.12 Å³ per atom, 5.14 g/cm³", "Neighbours: Ba has 9 I (7 at 3.47 to 3.60 and 2 at 4.14 Å). I1 has 5 Ba (1 at 3.56, 2 at 3.60 and 2 at 4.14 Å). I2 has 4 Ba (1 at 3.47, 2 at 3.48 and 1 at 3.54 Å).", "Formation energy: −1.781 eV per atom, from bcc Ba (space group Im-3m) and solid I₂ (space group Cmce).", "Magnetism: no moments survive from a start with parallel spins.", "Band gap (AM05): 3.43 eV, indirect, from a point near k = (0.33, 0.22, 0) to Γ. The least direct gap is 3.44 eV, at Γ. Spin–orbit coupling, which is left out, may narrow this gap. In our tests on 207 iodides, pooled over methods from PBE and r²SCAN to hybrids and G₀W₀, it took 0.2 eV off the gap in the median, and up to 0.5. Here k is in the reciprocal axes of the conventional cell."]}, "run_times": {"this_calculation": ["VASP, AM05 single point (12 atoms, 12 k-points, spin-polarised, light settings): 54 s on 16 vCPUs (AMD EPYC).", "The learned potential PET-OMat, finite-difference Hessian to precondition DFT's relaxation, 2 runs (12 atoms): 10 to 11 s each on 4 vCPUs (AMD EPYC).", "VASP, AM05 relaxation, 2 runs (12 atoms): 2.5 min (54 k-points, 3 steps) and 3.0 min (12 k-points, 5 steps) on 16 vCPUs.", "VASP, AM05 single point with band energies (12 atoms, 24 k-points, bands at 72 k-points): 3.5 min on 16 vCPUs (AMD EPYC).", "Together these used 2.6 vCPU-hours."]}}